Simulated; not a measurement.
{"formula": "Rb6Au2H3Br", "space_group": "C2/m", "property": "relaxed structure and formation energy", "method": {"name": "r²SCAN+rVV10", "program": "our DFT code"}, "notes": ["A learned potential took the relaxation's first steps, and DFT finished it. No distortion of lower symmetry was looked for, except any that an order of spins or orbitals brings, so the crystal may be unstable against one.", "The values with spin–orbit coupling rest on a further run, with no atom moved. All the others leave it out. In our tests on six compounds, our DFT code and VASP differed by 0.01 eV per atom on average in the coupling's effect on the formation energy.", "The hull is built from a list of measured and predicted phases of these elements, in the same method. Most of those were relaxed by a learned potential and then loosely by DFT, which in a few left the potential's cell as it was.", "In our tests the cohesive energies of 22 transition metals missed by 0.4 eV per atom on average, and a compound carries its elements' errors in proportion.", "The formation energy leaves out zero-point energy, which matters with so much hydrogen.", "A label such as Rb1 counts that element's sites, in the structure's order.", "The formation energy is relative to bcc Rb, fcc Au, H₂ molecules and solid Br₂.", "Our list of phases has no other structure of this formula, so none was compared.", "In our tests on compounds of Rh, Ir, Pd, Pt or Au with oxygen or a halogen, the gap in r²SCAN+rVV10 was typically 30 to 50% narrower than HSE06's, which may itself be too wide."], "caution": "Some of these results are doubtful; see the notes after them.", "values": {"formation_energy_eV_per_atom": -0.527, "energy_above_hull_meV_per_atom": 30, "cohesive_energy_eV_per_atom": 2.28, "band_gap_eV": 1.51, "gap_is_direct": false, "least_direct_gap_eV": 1.6, "density_g_per_cm3": 4.35, "volume_Å3_per_atom": 31.47, "magnetic_order": "none", "formation_energy_with_spin_orbit_eV_per_atom": -0.512, "band_gap_with_spin_orbit_eV": 1.51, "least_direct_gap_with_spin_orbit_eV": 1.6, "dimensions_of_bonding": 3, "is_polar": false, "nearest_neighbours_Å": {"Rb–H": 2.82, "Au–Au": 2.89, "Rb–Br": 3.33}, "neighbours": {"Rb1": "3 H (1 at 2.82 and 2 at 2.93 Å) and 3 Au (1 at 3.42 and 2 at 3.44 Å)", "Rb2": "3 H (2 at 3.10 and 1 at 3.15 Å), 1 Br at 3.37 Å and 3 Au (2 at 3.52 and 1 at 3.59 Å) [RbH₃Br, all to one side, with angles of 81, 86, 96 and 159°]", "Rb3": "3 H (2 at 3.07 and 1 at 3.22 Å), 2 Br at 3.33 Å and 1 Au at 3.61 Å", "Au": "2 Au at 2.89 Å (106° apart) and 7 Rb at 3.42 to 3.61 Å", "H1": "6 Rb (2 at 2.82 and 4 at 3.07 Å) [HRb₆ octahedron, angles 82 to 98°]", "H2": "6 Rb at 2.93 to 3.22 Å [HRb₆ octahedron, angles 80 to 104°]", "Br": "6 Rb (4 at 3.33 and 2 at 3.37 Å) [BrRb₆ octahedron]"}, "shortest_distances_of_other_pairs_Å": {"Rb–Rb": 3.88}, "lowest_mixture_of_other_formulas": [{"formula": "RbH", "space_group": "Fm-3m", "share_of_atoms": 0.5, "formation_energy_eV_per_atom": -0.279, "structure_is_from": "the Materials Project"}, {"formula": "RbAu", "space_group": "Cmcm", "share_of_atoms": 0.333, "formation_energy_eV_per_atom": -0.26, "structure_is_from": "Alexandria"}, {"formula": "RbBr", "space_group": "Pm-3m", "share_of_atoms": 0.167, "formation_energy_eV_per_atom": -1.985, "structure_is_from": "the Materials Project"}], "energy_above_that_mixture_meV_per_atom": 30}, "structure": {"cell": {"a": 19.953, "b": 4.616, "c": 8.807, "beta": 111.37}, "sites": [["Rb", "4i", 0.1501, 0, 0.1692], ["Rb", "4i", 0.1811, 0, 0.6302], ["Rb", "4i", 0.5095, 0, 0.7794], ["Au", "4i", 0.2961, 0, 0.053], ["H", "2a", 0, 0, 0], ["H", "4i", 0.3367, 0, 0.6159], ["Br", "2c", 0, 0, 0.5]], "relaxed_in": "r²SCAN+rVV10", "before_relaxation": {"source": "a calculated one from the Alexandria database", "space_group": "C2/m", "cell": {"a": 20.381, "b": 4.572, "c": 9.38, "beta": 105.47}, "sites": [["Rb", "4i", 0.1551, 0, 0.1121], ["Rb", "4i", 0.174, 0, 0.5705], ["Rb", "4i", 0.4957, 0, 0.7674], ["Au", "4i", 0.3276, 0, 0.1514], ["H", "2a", 0, 0, 0], ["H", "4i", 0.3356, 0, 0.6602], ["Br", "2c", 0, 0, 0.5]]}}, "notes_on_the_results": {"notes": ["The crystal's relaxation moved far from the starting structure.", "The RbAu in the mixture lies 20 meV per atom below a measured form, which is in space group Pm-3m (COD 1517938).", "The RbBr in the mixture lies 3 meV per atom below its usual form, which is in space group Fm-3m (COD 9009737).", "No moments survive from a start with parallel spins.", "The band gap is indirect, from the zone-boundary point k = (1, 0, 0) to Γ. The least direct gap lies at Γ. Here k is in the reciprocal axes of the conventional cell."], "on_the_method": {"known_error": "On compounds with a large volume per atom in our tests, it missed measured formation enthalpies by 0.06 eV per atom and volumes by 1.7% on average. Its competing phases and elements may have used any of our builds. Put on one zero, their energies agreed within 0.13 meV per atom in nine of ten, but about one magnetic run in fifty ended in another state."}}, "run_times": {"relaxation_and_ground_state": ["The learned potential PET-MAD, first guess at the structure, which DFT may not use (12 atoms): 19 s on 4 vCPUs (AMD EPYC).", "Our DFT code, r²SCAN+rVV10 single point, 2 runs (12 atoms): 7 s (20 k-points) and 23 s (24 k-points, spin-polarised) on 4 vCPUs (Intel Xeon).", "Our DFT code, r²SCAN+rVV10 single point (12 atoms, 135 k-points): 4 s on 16 vCPUs (AMD EPYC).", "Our DFT code, r²SCAN+rVV10 relaxation, 2 runs (12 atoms, 24 k-points): 7 s (2 steps) and 23 s (11 steps) on 16 vCPUs (Intel Xeon).", "Our DFT code, r²SCAN+rVV10 single point with band energies (12 atoms, 24 k-points, bands at 65 k-points): 9 s on 16 vCPUs (Intel Xeon).", "Our DFT code, r²SCAN+rVV10 single point with band energies (12 atoms, 24 k-points, bands at 10 k-points): 9 s on 4 vCPUs (Intel Xeon).", "Our DFT code, r²SCAN+rVV10+SOC single point with band energies (12 atoms, 20 k-points, bands at 12 k-points): 13 s on 16 vCPUs (Intel Xeon).", "Together these used 19 vCPU-minutes."]}}